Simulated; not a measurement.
{"formula": "MgFeCrO4", "space_group": "P4_122", "property": "piezoelectric response", "method": {"name": "r²SCAN+U (U = 2.5 eV on Fe and 1 eV on Cr), from the Berry phases and stresses of strained cells, the Born charges and the vibrations at Γ, at 0 K, with those charges from Berry phases, and with the electronic permittivity in HSE06, in its magnetic order", "program": "dft", "known_error": "In our tests of r²SCAN on three crystals like wurtzite, d₃₃ was 2 to 20% from the measured one, and a soft crystal's coefficients, or those whose electrons' and atoms' parts largely cancel, can be much further off; none of those tests was on a magnet."}, "notes": ["Perturbation theory here doesn't take r²SCAN with spin, so the electronic permittivity, on which k² and g rest in part, is HSE06's. In our tests HSE06's electronic permittivity was 5% below the measured one in MnO, and 7 to 25% below PBEsol+U's in four oxides.", "The coefficients are the independent ones of one domain, in Voigt's notation, with x along a and y in the plane of a and b. e is for a held strain, and d for a free crystal. Both change sign in the inverted crystal.", "The remaining notes are on the crystal's structure and ground state.", "In our tests on oxides, the gap in r²SCAN with a U missed measured ones by 0.5 eV on average, and was about as often too wide as too narrow.", "r²SCAN+U can choose the wrong magnetic order, or give one to a crystal that really has none."], "caution": "Some of these results are doubtful; see the notes after them.", "structure": {"cell": {"a": 5.94, "c": 8.41}, "sites": [["Mg", "4c", 0.2519, 0.2519, 0.375], ["Fe", "4a", 0, 0.2524, 0], ["Cr", "4b", 0.5, 0.2497, 0], ["O", "8d", 0.0214, 0.2536, 0.7584], ["O", "8d", 0.2544, 0.4797, 0.9869]], "relaxed_in": "r²SCAN+U (U = 2.5 eV on Fe and 1 eV on Cr)", "starting_structure": "a calculated one from the Open Quantum Materials Database"}, "values": {"largest_longitudinal_e_C_per_m2": 0.0, "largest_longitudinal_d_pC_per_N": 0.0, "largest_shear_d_pC_per_N": 0.3, "size_of_hydrostatic_d_pC_per_N": 0.0, "largest_longitudinal_g_mV_m_per_N": 0.0, "largest_thickness_coupling_k2_percent": 0.0, "largest_shear_thickness_coupling_k2_percent": 0.0, "largest_clamped_film_e31f_C_per_m2": 0.03, "largest_harvesting_figure_GPa": 0.01, "e_C_per_m2": {"e14": -0.03}, "d_pC_per_N": {"d14": -0.3}, "elastic_constants_GPa": {"C11": 290, "C12": 102, "C13": 147, "C33": 249, "C44": 98.3, "C66": 50.6}}, "ground_state": {"method": "r²SCAN+U", "program": "dft", "energy_above_hull_meV_per_atom": 18, "magnetic_order": "ferrimagnetic"}, "notes_on_the_results": {"notes": ["Its symmetry allows a shear response alone, and no longitudinal one. Of e₁₄, 0.00 comes from the electrons with the atoms held, and −0.03 from the atoms' shifts.", "A plate's most nearly longitudinal thickness vibration has a coupling k² of under 0.1%, however the plate is cut. A shear thickness vibration's k² is under 0.1% in any cut.", "In a film that its substrate holds in the plane, the transverse coefficient e₃₁,f, which is the charge on its faces for a stretch in the plane, is up to 0.03 C/m² in size, with the film's normal along (x, y, z) = (0.36, 0.93, 0.11). The harvesting figure e₃₁,f²/ε is under 0.1 GPa.", "The largest shear coefficient of any cut is 0.3 pC/N in size, with the field along any direction normal to c, and the shear in the plane normal to the field. The crystal isn't polar, so an equal pressure on all sides gives no polarisation.", "No total e here reaches 0.1 C/m², and two programs' values can differ by 0.02 C/m², so e and the figures that follow from it are rough.", "For comparison, the crystal was relaxed again and calculated wholly in PBEsol, with a U of 2.8 eV on Cr and 3.5 eV on Fe. Its volume there is 0.1% smaller. Its gap on the k-mesh is then 1.63 eV. That gives a largest longitudinal e of 0.00 C/m² and d of 0.0 pC/N. That relaxation, and any run in PBEsol with phonons or Berry phases, count in this record's times, but not in its values."]}, "run_times": {"this_property": ["r²SCAN+U finite-difference Γ-point phonons with their ground state (28 atoms, 64 k-points, spin-polarised): 8.6 min on 16 vCPUs (Intel Xeon).", "r²SCAN+U single point with Berry-phase polarisation, 27 runs (28 atoms, spin-polarised): from 28 s to 2.7 min (both of those: 144 k-points) on 16 vCPUs (Intel Xeon), summing to 31 min.", "HSE06 single point (28 atoms, 3×3×3 k-mesh, spin-polarised): 2.0 min on 16 vCPUs (Intel Xeon).", "HSE06 DFPT permittivity and Born charges with their ground state (28 atoms, 3×3×3 k-mesh, further k-points of its own for the field's response, spin-polarised): 7.2 min on 32 vCPUs (Intel Xeon).", "PBEsol+U single point, 2 runs (28 atoms, spin-polarised): 32 s (36 k-points) and 84 s (150 k-points) on 4 vCPUs (Intel Xeon).", "PBEsol+U relaxation (28 atoms, 36 k-points, spin-polarised, 5 steps): 23 s on 16 vCPUs (Intel Xeon).", "PBEsol+U single point with band energies, 3 runs (28 atoms, 150 k-points, spin-polarised): from 31 s (bands at 19 k-points) to 70 s (bands at 66 k-points) on 16 vCPUs (Intel Xeon), summing to 2.3 min.", "PBEsol+U DFPT Γ-point phonons, permittivity and Born charges with their ground state (28 atoms, 64 k-points, further k-points of its own for the field's response, spin-polarised): 4.7 min on 16 vCPUs (Intel Xeon).", "PBEsol+U single point with Berry-phase polarisation (28 atoms, 144 k-points, spin-polarised): 92 s on 4 vCPUs (Intel Xeon).", "PBEsol+U single point with Berry-phase polarisation, 4 runs (28 atoms, 144 k-points, spin-polarised): 25 to 49 s each on 16 vCPUs (Intel Xeon), summing to 2.4 min.", "Together these used 18 vCPU-hours."]}}